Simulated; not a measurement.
{"formula": "SrTaON2", "space_group": "C2/m", "property": "electric field gradients and quadrupole couplings", "method": {"name": "r²SCAN", "program": "dft", "known_error": "In our tests on 74 crystals, 83 quadrupole couplings of various elements lay typically 10% from the measured ones, and within 25% four times in five, though small ones can be far off."}, "notes": ["The gradients are for atoms at rest. Vzz is the tensor's principal value of largest size. A coupling is the size of eQVzz/h, for the isotope's tabulated quadrupole moment Q (Stone, IAEA, INDC(NDS)-0833, 2021). A site's number counts its element's sites in the structure's order.", "Spin–orbit coupling is left out, which can move the gradients at and beside Ta. In our tests it moved some heavy elements' by next to nothing, and Bi's in Bi₂Se₃ by over half.", "The remaining notes are on the crystal's structure and ground state.", "The gap in r²SCAN is typically 20 to 30% too narrow, by our tests."], "structure": {"cell": {"a": 15.032, "b": 3.654, "c": 6.086, "beta": 107.85}, "sites": [["Sr", "4i", 0.0824, 0, 0.2944], ["Ta", "4i", 0.3416, 0, 0.1009], ["O", "4i", 0.3798, 0, 0.4242], ["N", "4i", 0.1947, 0, 0.0484], ["N", "4i", 0.463, 0, 0.0422]], "relaxed_in": "r²SCAN", "starting_structure": "a calculated one from the Open Quantum Materials Database"}, "values": {"sites": {"Sr": {"Vzz_1e21_V_per_m2": 7.74, "asymmetry": 0.11, "isotope": "87Sr", "quadrupole_coupling_size_MHz": 57.1, "highest_NQR_line_MHz": 9.51}, "Ta": {"Vzz_1e21_V_per_m2": -16.6, "asymmetry": 0.57, "isotope": "181Ta", "quadrupole_coupling_size_MHz": 1272, "highest_NQR_line_MHz": 263}, "O": {"Vzz_1e21_V_per_m2": -1.92, "asymmetry": 0.05, "isotope": "17O", "quadrupole_coupling_size_MHz": 1.19, "highest_NQR_line_MHz": 0.357}, "N1": {"Vzz_1e21_V_per_m2": -1.76, "asymmetry": 0.5, "Vzz_axis": "towards a neighbouring Ta", "isotope": "14N", "quadrupole_coupling_size_MHz": 0.871, "highest_NQR_line_MHz": 0.763}, "N2": {"Vzz_1e21_V_per_m2": 6.45, "asymmetry": 0.12, "Vzz_axis": "towards a neighbouring N", "isotope": "14N", "quadrupole_coupling_size_MHz": 3.19, "highest_NQR_line_MHz": 2.49}}}, "ground_state": {"method": "r²SCAN", "program": "dft", "energy_above_hull_meV_per_atom": 95, "magnetic_order": "none"}, "notes_on_the_results": {"notes": ["By Löwdin's projections, N1's p orbital along the axis of Vzz holds 1.46 electrons, and the two across it 1.41 each on average; N2's p orbital along the axis of Vzz holds 1.12 electrons, and the two across it 1.46 each on average. These counts move charge from anions to cations, so they compare only between sites with like neighbours, and to about 0.03 electron. In our tests such counts followed large changes of a gradient, but not always those of about 10%."]}, "run_times": {"this_property": ["r²SCAN single point with electric field gradients (10 atoms, 240 k-points): 16 s on 4 vCPUs (AMD EPYC).", "r²SCAN single point (10 atoms, 240 k-points): 16 s on 4 vCPUs (AMD EPYC).", "Together these used 2.1 vCPU-minutes."]}}